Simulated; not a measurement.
{"subject": "Diffusion of one W adatom on W(110) under 1.5% of biaxial tension", "series": ["Adatoms on W(110) under 1.5% of biaxial tension, in which the adatom changes", "W adatoms on W(110), under strain, in which the biaxial strain changes"], "substrate": "The cell has W₆₄ and one adatom, in 11.12 × 11.12 Å at 109°, and is 22.2 Å high. It was cut from the bcc crystal (a = 3.162 Å in r²SCAN+rVV10), with close-packed rows along x, and its lowest 32 atoms are held. The clean slab was relaxed in each semilocal method, also from one random shake, which found nothing lower by over 0.02 eV. No other reconstruction was tried, whatever the real face does.", "method": {"r²SCAN+rVV10": "Plane-wave PAW in the DFT code, with a cutoff of 450 eV (the middle of a smooth one), 3 × 3 k-points centred on Γ, Gaussian smearing of 0.15 eV extrapolated to zero, and a dipole correction. Sites and saddles were run without spin, unless a test of each found a lower magnetic state. Each site and saddle is converged to 0.03 eV/Å on DFT's own forces, and each saddle's DFT curvature along its path is negative or nearly zero, unless a doubt says otherwise. Forces had an SCF tolerance of 1e-6 eV an atom, which is looser than the default. Each energy had the default, and the program's search for lower electronic states.", "PBEsol": "Converged in the same way at its own lattice constant (-0.2%), with a cutoff of 420 eV. Its points began at r²SCAN+rVV10's, and it had no search of its own for other sites or paths.", "RPBE": "Converged in the same way at its own lattice constant (+1.1%), with a cutoff of 420 eV. Its points began at r²SCAN+rVV10's, and it had no search of its own for other sites or paths.", "search": "The learned potential PET-MAD-S v1.6.0 and then PET-OMat-S v1.0.0, corrected to this case's 10 r²SCAN+rVV10 points, proposed the structures. From 6 unlike places it found 1 site and traced 2 paths between sites, and 1 exchange with one surface atom, of which DFT followed the lowest if it came within about 0.6 eV of the hops. Every energy here is DFT's, but which sites a saddle joins, and the stability of each point in other directions, rest on that corrected potential.", "left_out": "The energies have no zero-point or thermal part, and no spin–orbit coupling. The cell is neutral, and the surface has no defects but those named."}, "known_errors": ["No measurement on a strained, capped, alloyed or partly covered metal was compared. Against 87 measured barriers on flat faces, mostly of metals, r²SCAN+rVV10's median error is 26% (0.08 eV), more often too high than too low, which misses our mark of 20%. Between cases that share an adatom or a substrate and differ by over 0.1 eV, it has the right order in 169 of 186 pairs, with a mean error of 47% of the mean difference. The measurements have errors too, and those of different laboratories sometimes differ severalfold. On the 67 that all three have, the median errors are 25% in r²SCAN+rVV10, 26% in PBEsol and 19% in RPBE.", "Against 26 measured adsorption energies of metal atoms, nearly all on metals, r²SCAN+rVV10's median error is 26% (0.53 eV; always guessing the measured median gives 15%), and it binds too strongly in 21. That misses our mark of 10%.", "A harder search from other starts, begun on another potential, was made for 24 random cases of this sort. It changed none of 31 barriers by over 0.03 eV, and 2 more had a value in only one of the searches. Rearranged structures are only met by chance, and it met one over 0.1 eV below the usual search's lowest in 1 of those cases. In one its lowest site was 1.6 eV (20%) higher.", "In 15 random cases on flat metals, two more layers with a finer k-mesh and more vacuum changed barriers by a mean of 0.01 eV (2% of their mean size) and at most 0.03 eV, and adsorption energies by a mean of 0.04 eV (1% or less of their mean size) and at most 0.14 eV. In 1 case the larger cell gave no barrier. In one more the two cells' lowest sites were unlike structures, 2.8 eV apart.", "In 11 random cases on flat metals, a wider cell changed barriers by a mean of 0.01 eV (3% of their mean size) and at most 0.07 eV, and adsorption energies by a mean of 0.04 eV (1% of their mean size) and at most 0.11 eV. In one more the two cells' lowest sites were unlike structures, 1.1 eV apart."], "meanings": "An adsorption energy is from the clean slab and the free atom, and is negative where the atom binds. A barrier for hopping is the highest saddle on the lowest route that was found from the adatom's lowest site to a copy of it, less that site's energy. A structure counts as rearranged, and not as a site, if an atom of the slab has left its place, or if the adatom lies over 2 Å below where it would touch the slab from above (by covalent radii).", "energies_eV": {"barrier for hopping, in the easiest direction": {"r²SCAN+rVV10": 0.988, "PBEsol": 0.982, "RPBE": 0.94}, "adsorption energy": {"r²SCAN+rVV10": -7.074, "PBEsol": -7.83, "RPBE": -6.612}}, "agreement_between_methods": ["The barrier for hopping spans 0.048 eV among these 3 methods, or 5% of their mean size.", "The adsorption energy spans 1.218 eV among these 3 methods, or 17% of their mean size.", "They agree on the sign of each energy that more than one of them gives."], "rates_per_second": {"about": "At 25, 100, 250 and 400 °C, for crossing one copy of that saddle from the site that its barrier counts from, by transition-state theory with no tunnelling or recrossing. Every method takes r²SCAN+rVV10's prefactors, which treat the adatom alone, on a held slab, as a quantum harmonic oscillator. The prefactors haven't been checked against measurements, and an error of 0.1 eV in a barrier changes a rate 49-fold at 25 °C and 5.6-fold at 400 °C.", "hopping, in the easiest direction": {"prefactor": "1.6e12, 1.6e12, 1.6e12, 1.6e12 (from vibrations of 1.5, 3.7 and 5.7 THz at the site, and 3.5 and 5.8 THz across the saddle)", "r²SCAN+rVV10": "3.1e-5, 7.0e-2, 4.7e2, 6.2e4", "PBEsol": "3.9e-5, 8.5e-2, 5.4e2, 6.9e4", "RPBE": "2.0e-4, 3.1e-1, 1.4e3, 1.4e5", "fastest_over_slowest": "6.5, 4.4, 2.9, 2.3"}}, "routes_in_r²SCAN+rVV10": {"barrier for hopping, in the easiest direction": "Routes of this height span the whole plane. On the corrected potential one of them has 1 move, of 2.8 Å, and advances by (-0.9, 2.6) Å."}, "sites_and_saddles_in_r²SCAN+rVV10": {"lowest site": {"place": "a long bridge (the lattice's own site)", "nearest_neighbours_A": "2 W at 2.45, 2 W at 2.78", "height_over_the_clean_slab's_outermost_atom_A": 1.8, "most_displaced_atom_of_the_slab": "W, by 0.13 Å", "adatom's_Bader_charge_e": -0.23, "adatom's_Hirshfeld_moment_muB": 0.0, "change_in_the_work_function_eV": -0.5, "atoms_around_the_adatom_A": "W 0.00 0.00 0.00; W 0.95 1.35 -1.81; W -0.95 -1.35 -1.81; W -1.80 1.27 -1.69; W 1.81 -1.28 -1.69; W 0.00 0.00 -3.96"}, "saddle of the hop": {"energy_over_the_lowest_site_eV": 0.988, "place": "a short bridge", "nearest_neighbours_A": "2 W at 2.39", "height_over_the_clean_slab's_outermost_atom_A": 1.86, "most_displaced_atom_of_the_slab": "W, by 0.12 Å", "adatom's_Bader_charge_e": -0.17, "adatom's_Hirshfeld_moment_muB": 0.0, "change_in_the_work_function_eV": -0.44, "adatom's_rough_share_of_the_motion_along_the_path": 0.91, "atoms_around_the_adatom_A": "W 0.00 0.00 0.00; W -1.48 -0.01 -1.88; W 1.48 0.02 -1.88; W -0.44 -2.54 -1.78; W 0.44 2.54 -1.78; W 2.33 -2.62 -1.82; W -2.33 2.62 -1.82"}}, "clean_surface": {"work_function_eV": {"r²SCAN+rVV10": 4.92, "PBEsol": 4.86, "RPBE": 4.61}, "top_layer's_d_band_centre_from_the_Fermi_level_eV": {"r²SCAN+rVV10": {"W": 0.03}}}, "free_atom": {"moment_muB": {"r²SCAN+rVV10": 6.0, "PBEsol": 6.0, "RPBE": 6.0}, "note": "Each is that method's lowest state, while the real atom has 4 unpaired electrons (by ASE's table)."}, "run_times": ["r²SCAN+rVV10 relaxation of a bulk metal in the DFT code (1 atoms): 9 s on 8 vCPUs (AMD EPYC).", "r²SCAN+rVV10 relaxation of a clean slab (64 atoms): 472 s on 16 vCPUs (AMD EPYC).", "search for sites and paths on the learned potential PET-MAD-S v1.6.0 (65 atoms): 109 s on 8 vCPUs (Intel Xeon).", "r²SCAN+rVV10 single points that steer the search in the DFT code, 3 runs (65 atoms): 85 to 233 s each on 16 vCPUs (AMD EPYC, Intel Xeon).", "search for sites and paths on the learned potential PET-OMat-S v1.0.0, corrected to the DFT points so far, 3 runs (65 atoms): 83 to 137 s each on 8 vCPUs (AMD EPYC).", "r²SCAN+rVV10 points that settle a minimum, and its search for lower states, in the DFT code (65 atoms): 1,091 s on 16 vCPUs (Intel Xeon).", "r²SCAN+rVV10 points that settle a saddle, and its search for lower states, in the DFT code (65 atoms): 418 s on 16 vCPUs (AMD EPYC).", "r²SCAN+rVV10 single point of a clean slab, with the search for lower states, in the DFT code (64 atoms): 1,197 s on 16 vCPUs (AMD EPYC).", "r²SCAN+rVV10 states of a free atom in the DFT code (1 atoms): 31 s on 8 vCPUs (AMD EPYC).", "r²SCAN+rVV10 single points for the adatom's vibrations in the DFT code, 2 runs (65 atoms): 170 to 270 s each on 16 vCPUs (AMD EPYC, Intel Xeon 6975P-C).", "PBEsol relaxation of a bulk metal in the DFT code (1 atoms): 8 s on 8 vCPUs (AMD EPYC).", "PBEsol relaxation of a clean slab, 2 runs (64 atoms): 21 to 381 s each on 16 vCPUs (AMD EPYC, Intel Xeon).", "PBEsol single point of a clean slab, with the search for lower states, in the DFT code (64 atoms): 325 s on 16 vCPUs (AMD EPYC).", "PBEsol states of a free atom in the DFT code (1 atoms): 13 s on 8 vCPUs (AMD EPYC).", "PBEsol points that settle a minimum, and its search for lower states, in the DFT code (65 atoms): 228 s on 16 vCPUs (AMD EPYC).", "PBEsol points that settle a saddle, and its search for lower states, in the DFT code (65 atoms): 232 s on 16 vCPUs (Intel Xeon).", "RPBE relaxation of a bulk metal in the DFT code (1 atoms): 7 s on 8 vCPUs (AMD EPYC).", "RPBE relaxation of a clean slab, 2 runs (64 atoms): 24 to 1,897 s each on 16 vCPUs (AMD EPYC, Intel Xeon).", "RPBE single point of a clean slab, with the search for lower states, in the DFT code (64 atoms): 338 s on 16 vCPUs (Intel Xeon 6975P-C).", "RPBE states of a free atom in the DFT code (1 atoms): 13 s on 8 vCPUs (AMD EPYC).", "RPBE points that settle a minimum, and its search for lower states, in the DFT code (65 atoms): 274 s on 16 vCPUs (AMD EPYC).", "RPBE points that settle a saddle, and its search for lower states, in the DFT code (65 atoms): 288 s on 16 vCPUs (AMD EPYC)."]}